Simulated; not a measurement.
{"formula": "Li2TlSb", "space_group": "Fm-3m", "property": "Mössbauer parameters", "of": {"nucleus": "121Sb"}, "method": {"name": "r²SCAN", "program": "dft", "known_error": "In our tests its isomer shifts missed 16 measured ones by 0.5 mm/s on average, and its quadrupole couplings missed 83 measured ones of various elements, three of them Sb's, by 10% in the median."}, "notes": ["The parameters are for atoms at rest. Velocities are for the γ ray of 37.13 keV.", "The isomer shift is against InSb, from the density at the nucleus by a straight line that is fitted to the measured shifts of 16 sites. In our tests that line put InSb itself at +0.47 mm/s, and not at zero. How well it ranks similar crystals hasn't been tested.", "The values leave out spin–orbit coupling.", "The remaining notes are on the crystal's structure and ground state.", "The ground state's two gaps alone don't show whether spin–orbit coupling has inverted the bands.", "With spin–orbit coupling a gap in r²SCAN is usually too narrow, unless the bands are inverted, so it needn't be nearer the real one than the gap without."], "caution": "The crystal's structure or ground state is in some doubt; see the notes after the results.", "structure": {"cell": {"a": 7.047}, "sites": [["Li", "8c", 0.25, 0.25, 0.25], ["Tl", "4a", 0, 0, 0], ["Sb", "4b", 0.5, 0.5, 0.5]], "relaxed_in": "r²SCAN", "starting_structure": "a calculated one from the Alexandria database"}, "values": {"sites": {"Sb": {"isomer_shift_mm_per_s": 0.07, "quadrupole_coupling_mm_per_s": 0}}}, "ground_state": {"method": "r²SCAN", "program": "dft", "energy_above_hull_meV_per_atom": 39, "magnetic_order": "none"}, "notes_on_the_results": {"notes": ["By Löwdin's projections, Sb's valence shell holds 1.65 s and 4.04 p electrons. These counts move charge from anions to cations, so they compare only between sites with like neighbours, and to about 0.03 electron. In a few test crystals an s electron was worth about −19 mm/s of shift, and a p electron +1.", "The remaining notes are on the crystal's structure and ground state.", "Without spin–orbit coupling, a narrow gap in r²SCAN of a compound of Sb, Te, Hg or Tl can be too wide as well as too narrow."]}, "run_times": {"this_property": ["r²SCAN single point with electric field gradients (4 atoms, 432 k-points): 7 s on 4 vCPUs (Intel Xeon).", "r²SCAN single point (4 atoms, 432 k-points): 5 s on 4 vCPUs (Intel Xeon).", "Together these used 48 vCPU-seconds."]}}